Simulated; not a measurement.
{"molecule": "Hf(NMe2)3(OSiH3)", "what": "The cross section and rate for the ionisation of tris(dimethylamido)(siloxo)hafnium by electrons, with its polarisability, in the gas", "formula": "C6H21HfN3OSi", "ligands": {"NMe2": "dimethylamido", "OSiH3": "siloxo"}, "about": "Each species is calculated as one molecule in vacuum, in its lowest form found. Molecules are chosen to fill series, and some have never been made.", "series": ["The ions of M(NMe2)3(OSiH3), in the gas", "The ions of Hf(NMe2)3X, in the gas"], "method": {"structure": "The lowest form found of the neutral, a singlet, from starts that the learned potential OrbMol-v2 proposed. It was relaxed in ωB97X-D3(BJ), in PySCF.", "cross_section": "The binary-encounter-Bethe (BEB) model of Kim and Rudd (Phys. Rev. A 50, 3954), a formula with no fitted constant, on the binding and kinetic energies of Hartree–Fock orbitals from PySCF 2.15.1. Those are in def2-TZVP. The level with the largest share (57%) of the orbital that ωB97X-D3(BJ)'s ion lacks is moved to ωB97M-V's vertical ionisation energy, as is any that lies above that, and the others keep Hartree–Fock's energies, which are often too deep. The rates depend strongly on those levels, so they're rougher than the peak. It's the total over all the ions that a collision gives, but leaves out excitation followed by autoionisation. Orbitals of like energies are listed together. Atoms beyond Ne have that basis uncontracted, and SBKJC core potentials, after Huo and Kim (Chem. Phys. Lett. 319, 576). Ionisation from those cores is left out.", "on_G₀W₀'s_levels": "The same sum, on ωB97X-D3(BJ)'s orbitals in that basis, with their binding energies from PySCF's G₀W₀ (density-fitted, by analytic continuation), and with no level moved. Each estimates a band of the photoelectron spectrum, without spin–orbit coupling, though beyond about 20 eV a real band often breaks up into satellites. Levels that DFT puts deeper than 40 eV only keep DFT's energies, and are marked so. A level's make-up is Löwdin's, in the free atoms' orbitals.", "dipole_and_polarisability": "ωB97M-V without its VV10 term, in PySCF, with all electrons in x2c-TZVPPall and diffuse functions. The polarisability is the electronic part alone, from the dipole in small static fields."}, "checks_against_measurements": ["On 1 measured peak cross section of a transition metal's compound, BEB on Hartree–Fock's levels is off by 0.30 Å² (2.0%), but that is too few to judge. BEB on G₀W₀'s levels is off by 9.7%.", "The rates, and the cross sections away from the peak, aren't checked.", "On 23 measured first photoelectron bands of transition metals' compounds (mostly closed shells), G₀W₀ is off by a mean of 0.25 eV (2.6%) and at most 0.7 eV, which passes the limit of 5% that was set beforehand. Their deeper levels aren't checked.", "On 16 measured polarisabilities (of hydrides, halides, three metallocenes and OsO4), ωB97M-V is off by a mean of 0.31 Å³ (3.6%), which passes the limit of 6% that was set beforehand, as do its trends. It had no case like this one, so this counts as unchecked."], "vertical_ionisation_energy_eV": {"ωB97M-V": 7.98, "PBE0-D3(BJ)": 7.55, "r²SCAN-D4": 7.23, "B2GP-PLYP-D3(BJ)": 7.95}, "Hartree–Fock_orbitals_[binding_eV,kinetic_eV,electrons]": [[9.3, 39.6, 2], [9.4, 39.8, 4, "moved to the ionisation energy"], [11.9, 32.4, 4], [12.4, 38.6, 6], [13.9, 33.7, 6], [14.6, 27.3, 2], [14.6, 32.0, 4], [14.7, 35.7, 4], [15.5, 40.8, 2], [16.2, 33.5, 6], [16.8, 27.4, 10], [17.3, 27.8, 2], [19.3, 26.5, 2], [22.3, 39.7, 6], [25.8, 36.7, 6], [31.8, 47.1, 6], [34.5, 73.1, 2], [44.5, 42.8, 6], [80.9, 33.1, 2], [306.1, 436.0, 12], [422.3, 601.9, 6], [558.4, 794.4, 2]], "BEB_cross_section_Å²": {"8 eV": 0.00677, "10 eV": 0.906, "12 eV": 1.97, "15 eV": 4.63, "20 eV": 11.4, "30 eV": 21.8, "50 eV": 30.5, "70 eV": 32.5, "100 eV": 31.8, "200 eV": 25.4, "500 eV": 15.0, "1000 eV": 9.09}, "its_peak": {"eV": 76, "Å²": 32.6}, "BEB_rate_coefficient_for_Maxwellian_electrons_m³_per_s": {"kT = 2 eV": {"value": 1.2e-15, "with_the_methods'_highest_and_lowest_ionisation_energies": [1.2e-15, 1.7e-15]}, "kT = 3 eV": {"value": 7.5e-15, "with_the_methods'_highest_and_lowest_ionisation_energies": [7.5e-15, 9.5e-15]}, "kT = 5 eV": {"value": 4.4e-14, "with_the_methods'_highest_and_lowest_ionisation_energies": [4.4e-14, 5e-14]}, "kT = 10 eV": {"value": 2.2e-13, "with_the_methods'_highest_and_lowest_ionisation_energies": [2.2e-13, 2.4e-13]}}, "on_G₀W₀'s_levels": {"G₀W₀_levels_[binding_eV,kinetic_eV,electrons,make-up]": [[8.3, 40.9, 6, "66% N 2p"], [10.8, 38.7, 4, "37% O 2p, 36% H 1s"], [11.3, 39.9, 6, "38% N 2p, 23% H 1s"], [13.0, 33.8, 6, "47% C 2p, 33% H 1s"], [13.2, 35.1, 4, "40% O 2p, 21% H 1s"], [13.8, 28.2, 6, "58% C 2p, 37% H 1s"], [13.9, 44.9, 2, "55% O 2p"], [15.0, 34.1, 6, "49% C 2p, 27% N 2p"], [15.4, 28.0, 10, "51% C 2p, 25% H 1s"], [15.9, 27.9, 2, "46% C 2p, 22% H 1s"], [17.6, 23.3, 2, "36% Si 3s, 32% H 1s"], [19.8, 40.8, 6, "32% H 1s, 23% C 2p"], [22.8, 37.9, 6, "47% C 2s, 31% H 1s"], [27.0, 47.8, 6, "41% N 2s, 27% C 2s"], [28.8, 73.5, 2, "75% O 2s"], [40.2, 42.8, 6, "95% Hf 5p", "DFT's"], [72.3, 33.5, 2, "96% Hf 5s", "DFT's"], [280.1, 435.5, 12, "99% C 1s", "DFT's"], [391.3, 601.4, 6, "100% N 1s", "DFT's"], [522.1, 793.8, 2, "100% O 1s", "DFT's"]], "BEB_cross_section_Å²": {"10 eV": 0.882, "12 eV": 2.33, "15 eV": 5.95, "20 eV": 14.2, "30 eV": 25.8, "50 eV": 35.0, "70 eV": 36.9, "100 eV": 35.8, "200 eV": 28.3, "500 eV": 16.5, "1000 eV": 10.0}, "its_peak": {"eV": 73, "Å²": 36.9}, "BEB_rate_coefficient_for_Maxwellian_electrons_m³_per_s": {"kT = 2 eV": 1.3e-15, "kT = 3 eV": 9e-15, "kT = 5 eV": 5.3e-14, "kT = 10 eV": 2.6e-13}, "agreement": "Its first level, at 8.27 eV, is 3% above ωB97M-V's vertical ionisation energy without its spin–orbit shift. Its peak is 13% above that on Hartree–Fock's levels, and its rate at kT = 3 eV is 20% above theirs."}, "in_ωB97M-V": {"dipole_moment_D": 1.64, "mean_polarisability_Å³": 26.3}, "atoms_in_ωB97X-D3(BJ)_Å": "Hf 0.000 0.000 0.000; C 1.832 -2.196 -1.431; N 0.820 -1.164 -1.452; C 0.334 -0.855 -2.784; H 2.719 -1.918 -2.035; H 2.169 -2.376 -0.398; H 1.449 -3.155 -1.832; H -0.429 -0.054 -2.745; H -0.145 -1.730 -3.266; H 1.140 -0.498 -3.454; C 0.477 -1.018 2.993; N 0.931 -0.419 1.758; C 2.313 0.023 1.803; H 0.557 -0.316 3.847; H 1.066 -1.920 3.253; H -0.578 -1.322 2.902; H 3.014 -0.815 1.985; H 2.607 0.482 0.839; H 2.486 0.786 2.587; C -2.789 -1.495 -0.455; N -1.964 -0.495 0.183; C -2.696 0.365 1.095; H -2.183 -2.107 -1.141; H -3.612 -1.039 -1.041; H -3.253 -2.178 0.284; H -2.020 1.117 1.548; H -3.149 -0.204 1.931; H -3.505 0.924 0.588; Si 0.344 3.485 -0.856; O 0.197 1.923 -0.452; H 0.065 3.685 -2.306; H 1.723 3.976 -0.577; H -0.613 4.324 -0.080", "run_times": ["ωB97X-D3(BJ) relaxations of a neutral species, with its vibrations, and its single points in four functionals and with spin–orbit coupling, and its ions at that structure, its Hartree–Fock orbitals and its dipole in small fields, in PySCF (33 atoms): 2,722 s on 16 vCPUs (AMD EPYC).", "ωB97X-D3(BJ) single points of a neutral and its cation, with the neutral's Hartree–Fock orbitals and G0W0 levels, in PySCF (33 atoms): 632 s on 32 vCPUs (AMD EPYC)."]}